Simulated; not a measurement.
{"formula": "C16H16N2O2Pd", "space_group": "P2_1/c", "property": "spin–orbit splittings at the band edges", "method": {"name": "r²SCAN with spin–orbit coupling", "program": "dft", "known_error": "In our tests on 11 semiconductors with no atom heavier than tellurium, r²SCAN's split-off energies were typically 5% under the measured ones (in Carrier and Wei, arXiv:cond-mat/0403409), while its gaps are usually too narrow, and its spin splittings have had only one test against measurement (Sakano et al., arXiv:1205.3005)."}, "notes": ["The bands, and so the gap, were made self-consistent with spin–orbit coupling, with no atom moved.", "The crystal has an inversion, which with time reversal keeps every level twofold, so no band's spins are split.", "Coordinates of k are in the reciprocal axes of the conventional cell.", "The remaining notes are on the crystal's structure and ground state.", "In a crystal of molecules, the gap in r²SCAN+rVV10 was typically 35 to 45% narrower than by G₀W₀ in our tests."], "values": {"r²SCAN_gap_without_the_coupling_eV": 2.23, "r²SCAN_gap_with_the_coupling_eV": 2.22, "valence_top_at": "near k = (0.5, 0.46, 0)", "conduction_bottom_at": "near k = (0.12, 0, 0.12)", "valence_spin_splitting_meV": 0, "valence_spin_splitting_coefficient_α_eV_Å": 0, "conduction_spin_splitting_meV": 0, "conduction_spin_splitting_coefficient_α_eV_Å": 0}, "structure": {"cell": {"a": 10.07, "b": 5.77, "c": 13.227, "beta": 120.8}, "sites": [["N", "4e", 0.1205, 0.1928, 0.9432], ["H", "4e", 0.1096, 0.1555, 0.6895], ["H", "4e", 0.1158, 0.6978, 0.8144], ["H", "4e", 0.2947, 0.5481, 0.511], ["H", "4e", 0.3514, 0.1699, 0.7175], ["H", "4e", 0.3714, 0.5575, 0.8581], ["H", "4e", 0.4438, 0.5995, 0.2775], ["H", "4e", 0.3954, 0.5229, 0.1336], ["H", "4e", 0.4636, 0.1687, 0.9573], ["Pd", "2a", 0, 0, 0], ["C", "4e", 0.0656, 0.101, 0.386], ["C", "4e", 0.0844, 0.5154, 0.1501], ["C", "4e", 0.16, 0.533, 0.858], ["C", "4e", 0.2024, 0.6276, 0.1471], ["C", "4e", 0.2598, 0.1169, 0.966], ["C", "4e", 0.3021, 0.0451, 0.3826], ["C", "4e", 0.3534, 0.2397, 0.9375], ["C", "4e", 0.3571, 0.5115, 0.1973], ["O", "4e", 0.1968, 0.6683, 0.6046]], "relaxed_in": "r²SCAN+rVV10", "starting_structure": "a measured one from the Crystallography Open Database"}, "ground_state": {"method": "r²SCAN+rVV10", "program": "dft", "energy_above_hull_meV_per_atom": 189, "magnetic_order": "none"}, "notes_on_the_results": {"notes": ["Without the coupling, neither edge is a threefold level that lies clear of the other bands, so no split-off energy is given.", "The remaining notes are on the crystal's structure and ground state.", "Its volume ends 8% smaller than in the measured structure from which it began. The calculation leaves out thermal and zero-point expansion."]}, "run_times": {"this_property": ["r²SCAN single point, 2 runs (74 atoms): 9 s (18 k-points) and 22 s (72 k-points) on 16 vCPUs (Intel Xeon).", "r²SCAN single point with band energies, 3 runs (74 atoms, 18 k-points): from 16 s (bands at 27 k-points) to 38 s (bands at 42 k-points) on 16 vCPUs (Intel Xeon), summing to 85 s.", "r²SCAN+SOC single point with band energies (74 atoms, 18 k-points, with a search for the band edges over many further k-points): 41 s on 16 vCPUs (Intel Xeon).", "Together these used 42 vCPU-minutes."]}}